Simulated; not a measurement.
{"formula": "HfSe2", "space_group": "R-3m", "property": "relaxed structure and formation energy", "method": {"name": "r²SCAN+rVV10", "program": "dft", "known_error": "On layered crystals in our tests, it missed measured formation enthalpies by 0.08 eV per atom and volumes by 1.9% on average. Its competing phases and elements may have used any of our builds. Put on one zero, their energies agreed within 0.13 meV per atom in nine of ten, but about one magnetic run in fifty ended in another state."}, "notes": ["A learned potential took the relaxation's first steps, and DFT finished it. No distortion of lower symmetry was looked for, except any that an order of spins or orbitals brings, so the crystal may be unstable against one.", "The values with spin–orbit coupling rest on a further run, with no atom moved. All the others leave it out.", "The hull is built from a list of measured and predicted phases of these elements, in the same method. Most of those were relaxed by a learned potential and then loosely by DFT, which in a few left the potential's cell as it was.", "In our tests the cohesive energies of 22 transition metals missed by 0.4 eV per atom on average, and a compound carries its elements' errors in proportion.", "The formation energy is relative to hcp Hf and trigonal Se.", "With spin–orbit coupling a gap in r²SCAN+rVV10 is usually too narrow, so it needn't be nearer the real one than the gap without."], "caution": "Some of these results are doubtful; see the notes after them.", "values": {"formation_energy_eV_per_atom": -1.537, "energy_above_hull_meV_per_atom": 9, "cohesive_energy_eV_per_atom": 5.57, "band_gap_eV": 0.68, "gap_is_direct": false, "least_direct_gap_eV": 1.74, "density_g_per_cm3": 7.2, "volume_Å3_per_atom": 25.86, "magnetic_order": "none", "formation_energy_with_spin_orbit_eV_per_atom": -1.535, "band_gap_with_spin_orbit_eV": 0.51, "least_direct_gap_with_spin_orbit_eV": 1.51, "dimensions_of_bonding": 2, "is_polar": false, "nearest_neighbours_Å": {"Hf–Se": 2.67}, "neighbours": {"Hf": "6 Se at 2.67 Å [HfSe₆ octahedron]", "Se": "3 Hf at 2.67 Å"}, "shortest_distances_of_other_pairs_Å": {"Hf–Hf": 3.75}, "lowest_mixture_of_other_formulas": [{"formula": "Hf2Se3", "space_group": "Cc", "share_of_atoms": 0.556, "formation_energy_eV_per_atom": -1.461, "structure_is_from": "the Materials Project"}, {"formula": "HfSe3", "space_group": "P2_1/m", "share_of_atoms": 0.444, "formation_energy_eV_per_atom": -1.173, "structure_is_from": "the Materials Project"}], "energy_above_that_mixture_meV_per_atom": -204}, "measured": ["Measured on HfSe2 (phase not stated): band gap 1.13 eV (indirect, bulk).", "Measured on HfSe2 (1T octahedral layered, P-3m1): band gap 1.13 eV.", "Measured on HfSe2 (P-3m1): band gap 1.13 eV (n-type).", "Measured on HfSe2 (P-3m1): density 7.46 g/cm³.", "Measured on HfSe2 (1T, P-3m1): smallest direct gap 2.02 eV (reflectivity)."], "structure": {"cell": {"a": 3.754, "c": 19.073}, "sites": [["Hf", "3a", 0, 0, 0], ["Se", "6c", 0, 0, 0.2517]], "relaxed_in": "r²SCAN+rVV10", "before_relaxation": {"source": "a calculated one from the Alexandria database", "space_group": "R-3m", "cell": {"a": 3.769, "c": 20.742}, "sites": [["Hf", "3a", 0, 0, 0], ["Se", "6c", 0, 0, 0.2574]]}}, "notes_on_the_results": {"notes": ["With a gap as narrow as this crystal's, r²SCAN+rVV10 can put the wrong valley lowest, as it does in Ge.", "Through its 6 Se, Hf shares edges with 6 Hf.", "The strongest bonds, judged by their lengths, form layers, and the shortest contact between those is Se–Se at 3.90 Å.", "The crystal lies 9 meV per atom above another structure of this formula, one from the Materials Project in space group P-3m1. That structure has a formation energy of −1.545 eV per atom and 25.3 Å³ per atom, and is listed with 3 atoms in its primitive cell. On its own mesh of k-points, that structure's gap is 0.8 eV in r²SCAN+rVV10 (a full calculation, which looks between those k-points, may find it up to 1 eV narrower, or closed). The Materials Project or the COD lists a sample in that space group.", "No moments survive from a start with parallel spins.", "The band gap is indirect, from Γ to the zone-boundary point k = (0, 0.5, 1). The least direct gap lies at Γ. Here k is in the reciprocal axes of the conventional cell.", "At its size, the gap in r²SCAN+rVV10 is typically 20 to 40% too narrow, by our tests, and can be under half the real one."]}, "run_times": {"relaxation_and_ground_state": ["The learned potential PET-MAD, first guess at the structure, which DFT may not use (3 atoms): 20 s on 4 vCPUs (AMD EPYC).", "r²SCAN+rVV10 single point, 3 runs (3 atoms): from 4 s (196 k-points) to 6 s (512 k-points) on 4 vCPUs (AMD EPYC), summing to 16 s.", "r²SCAN+rVV10 relaxation, 2 runs (3 atoms): 8 s (500 k-points, 4 steps) and 11 s (256 k-points, 7 steps) on 4 vCPUs (AMD EPYC).", "r²SCAN+rVV10 single point with band energies, 2 runs (3 atoms, 256 k-points): 5 s (bands at 8 k-points) and 9 s (bands at 154 k-points) on 4 vCPUs (AMD EPYC).", "r²SCAN+rVV10+SOC single point with band energies (3 atoms, 196 k-points, bands at 9 k-points): 5 s on 4 vCPUs (AMD EPYC).", "r²SCAN+rVV10+SOC single point with band energies (3 atoms, 196 k-points, with a search for the band edges over many further k-points): 5 s on 16 vCPUs (AMD EPYC).", "Together these used 6.3 vCPU-minutes."]}}